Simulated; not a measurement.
{"formula": "CaY5", "space_group": "P4/mmm", "property": "magnetic ground state among collinear orders", "method": {"name": "r²SCAN", "program": "dft", "known_error": "On metals with no moment on V to Ni or in an f shell in our tests, it told rightly whether a magnet has a net moment or is an antiferromagnet in 4 of 7, gave moments to 7 of 18 that have no magnetic order, and made weak magnets' moments several times too large. Its competing phases and elements may have used any of our builds. Put on one zero, their energies agreed within 0.13 meV per atom in nine of ten, but about one magnetic run in fifty ended in another state."}, "notes": ["The moments are spins alone, and a site's is that within a sphere whose radius is about 0.4 of its atom's shortest bond.", "A label such as Y2 counts that element's sites, in the structure's order.", "r²SCAN can give a metal moments that are too large, or that the real one lacks, and can choose the wrong order."], "caution": "Some of these results are doubtful; see the notes after them.", "values": {"magnetic_order": "antiferromagnetic", "kind_of_order_is_decided_in_this_method": true, "net_moment_μB_per_formula_unit": 0.0, "site_moments_μB": {"Y2": [0.04, -0.04], "Y3": [0.53, -0.53]}, "list_of_orders": [{"order": "the ground state's order (spins opposed in all of the Y3–Y3 pairs at 5.58 Å)", "energy_meV_per_magnetic_atom": -28}, {"order": "spins opposed in none of the Y1–Y1 pairs at 3.74 Å, all of the Y1–Y3 pairs at 4.75 Å and all of the Y3–Y3 pairs at 5.58 Å (0.5 μB on Y)", "energy_meV_per_magnetic_atom": -20}, {"order": "spins opposed in none of the Y1–Y1 pairs at 3.74 Å, all of the Y1–Y3 pairs at 4.75 Å and none of the Y3–Y3 pairs at 5.58 Å (0.5 μB on Y)", "energy_meV_per_magnetic_atom": 0}]}, "structure": {"cell": {"a": 3.717, "c": 15.181}, "sites": [["Ca", "1a", 0, 0, 0], ["Y", "1d", 0.5, 0.5, 0.5], ["Y", "2g", 0, 0, 0.3434], ["Y", "2h", 0.5, 0.5, 0.1889]], "relaxed_in": "r²SCAN", "starting_structure": "a calculated one from the Alexandria database"}, "ground_state": {"method": "r²SCAN", "program": "dft", "energy_above_hull_meV_per_atom": 58}, "notes_on_the_results": {"notes": ["By their coarse meshes of k-points, the list's energies can be several meV off.", "Another structure of this formula, one from Alexandria in space group Cm, lies 18 meV per atom below the crystal.", "Spins are parallel out to 5.26 Å, and opposed in all of the Y3–Y3 pairs at 5.74 Å and in all at 6.83 Å. The spins form alternating (001) layers, 5.7 to 9.4 Å apart.", "This is the lowest state found from 14 collinear starts. The list's distances and energies, per magnetic atom, are from rougher runs with fewer k-points, on the structure relaxed from parallel spins. With the two compared states relaxed and with the full k-points, this state lies 37 meV per magnetic atom below the state that parallel spins led to. Some spins of a parallel start turned over by themselves, so there is no relaxed parallel state to compare with. The list leaves out further states, from +67 up. The atoms that count as magnetic here are 2/5 of the Y."]}}